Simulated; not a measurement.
{"formula": "SrZrO3", "space_group": "Pm-3m", "property": "dielectric response", "method": {"name": "r²SCAN perturbation theory, at 0 K", "program": "dft", "known_error": "In our tests against measurements, in r²SCAN, electronic permittivities under 5, in transition metals' compounds, were typically 10% off (4 crystals)."}, "notes": ["The indices and the reflectance, at normal incidence, hold well below the gap and above the vibrations, and the polarisability is by Clausius and Mossotti's relation.", "Tensors have x along a and y in the plane of a and b, and a Born tensor is that of the atom at its site's listed position, with a row for each direction of the field.", "The listed frequencies are harmonic, at Γ and transverse, with each degenerate set given once, and a negative one is imaginary. Stability away from Γ wasn't calculated.", "The remaining notes are on the crystal's structure and ground state.", "The gap in r²SCAN is typically 20 to 30% too narrow, by our tests."], "structure": {"cell": {"a": 4.147}, "sites": [["Sr", "1a", 0, 0, 0], ["Zr", "1b", 0.5, 0.5, 0.5], ["O", "3c", 0, 0.5, 0.5]], "relaxed_in": "r²SCAN", "starting_structure": "a calculated one from the Materials Project"}, "values": {"static_permittivity": null, "electronic_permittivity": 4.2, "ionic_permittivity": null, "refractive_index": 2.05, "principal_refractive_indices": [2.05, 2.05, 2.05], "birefringence": 0.0, "reflectance_below_the_gap": 0.119, "electronic_polarisability_Å3_per_formula_unit": 8.79, "static_permittivity_tensor": null, "electronic_permittivity_tensor": [[4.2, 0, 0], [0, 4.2, 0], [0, 0, 4.2]], "born_charges_e": [{"site": "Sr", "mean": 2.54}, {"site": "Zr", "mean": 5.91}, {"site": "O", "mean": -2.81, "tensor": [[-4.76, 0, 0], [0, -1.84, 0], [0, 0, -1.84]]}], "infrared_active_frequencies_cm-1": [-64, 204, 565], "permittivity_that_each_adds": null, "other_optical_frequencies_cm-1": [123], "highest_polar_longitudinal_frequency_cm-1": 766}, "ground_state": {"method": "r²SCAN", "program": "dft", "energy_above_hull_meV_per_atom": 51, "magnetic_order": "none"}, "notes_on_the_results": {"notes": ["The static permittivity is too unsure to count as a result. A vibration at Γ is imaginary, at 64i cm⁻¹, so in r²SCAN the crystal would distort, unless zero-point motion or heat holds it. The ions' response holds only at a minimum. Moving the atoms along the vibration at 64i cm⁻¹ would lower the space group to P4mm, R3m or Amm2, or further, depending on how its components are combined. From the electrons and the real vibrations alone, the static permittivity would be 16.9.", "The lowest optical vibration's kinetic energy is 50% O and 47% Sr, and the highest one's 97% O.", "The structure's symmetry forbids piezoelectricity.", "The remaining notes are on the crystal's structure and ground state.", "The crystal lies 51 meV per atom above another structure of this formula, a measured one (COD 1528398) in space group Pnma."]}, "run_times": {"this_property": ["r²SCAN DFPT Γ-point phonons, permittivity and Born charges with their ground state (5 atoms, 128 k-points, 128-point k-mesh for the field's response in a reduced basis): 41 s on 4 vCPUs (AMD EPYC)."]}}